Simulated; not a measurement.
{"formula": "Ba2Ag2SeSF2", "space_group": "P4mm", "property": "electronic permittivity and Born charges", "method": {"name": "HSE06 perturbation theory, with the ions held, on the structure from r²SCAN", "program": "dft", "known_error": "In our tests of HSE06 on 19 crystals without moments, the electronic permittivity was typically 2% from the measured one, and at worst 35% too low."}, "notes": ["The indices and the reflectance, at normal incidence, hold well below the gap and above the vibrations, and the polarisability is by Clausius and Mossotti's relation. A single permittivity is a mean over directions, and the single index and the reflectance follow from the mean electronic permittivity. The principal indices are listed lowest first, and the birefringence is their spread.", "Tensors have x along a and y in the plane of a and b, and a Born tensor is that of the atom at its site's listed position, with a row for each direction of the field. An element's sites are numbered in the structure's order.", "The structure's stability wasn't tested in HSE06.", "The remaining notes are on the crystal's structure and ground state.", "r²SCAN puts Cu's and Ag's filled d levels too high, so such a compound's gap is typically 0.6 to 1.1 eV too narrow, and can close."], "caution": "Some of these results are doubtful; see the notes after them.", "values": {"electronic_permittivity": 4.7, "refractive_index": 2.17, "principal_refractive_indices": [2.004, 2.244, 2.244], "birefringence": 0.241, "reflectance_below_the_gap": 0.136, "electronic_polarisability_Å3_per_formula_unit": 23.0, "electronic_permittivity_tensor": [[5.04, 0, 0], [0, 5.04, 0], [0, 0, 4.02]], "born_charges_e": [{"site": "Ag", "mean": 1.0, "tensor": [[1.19, 0, 0], [0, 1.26, 0], [0, 0, 0.56]]}, {"site": "Ba1", "mean": 2.99, "tensor": [[2.78, 0, 0], [0, 2.78, 0], [0, 0, 3.39]]}, {"site": "Ba2", "mean": 2.93, "tensor": [[2.77, 0, 0], [0, 2.77, 0], [0, 0, 3.26]]}, {"site": "Se", "mean": -2.18, "tensor": [[-2.5, 0, 0], [0, -2.5, 0], [0, 0, -1.54]]}, {"site": "S", "mean": -2.33, "tensor": [[-2.66, 0, 0], [0, -2.66, 0], [0, 0, -1.68]]}, {"site": "F", "mean": -1.71, "tensor": [[-1.41, 0, 0], [0, -1.42, 0], [0, 0, -2.28]]}]}, "structure": {"cell": {"a": 4.297, "c": 9.445}, "sites": [["Ag", "2c", 0.5, 0, 0], ["Ba", "1a", 0, 0, 0.3258], ["Ba", "1b", 0.5, 0.5, 0.6508], ["Se", "1a", 0, 0, 0.8144], ["S", "1b", 0.5, 0.5, 0.1718], ["F", "2c", 0.5, 0, 0.4889]], "relaxed_in": "r²SCAN", "starting_structure": "a calculated one from the Open Quantum Materials Database"}, "ground_state": {"method": "r²SCAN", "program": "dft", "energy_above_hull_meV_per_atom": 2, "magnetic_order": "none"}, "notes_on_the_results": {"notes": ["Those differ slightly, which adds to the error of any difference between the runs, and can by itself fail a check.", "The field's k-mesh was a little too coarse. So HSE06's response is corrected by two thirds of the change that r²SCAN shows from that mesh to a converged one, since HSE06's electronic permittivity changed by about that share in our tests. Uncorrected, the mean electronic permittivity is 4.63."]}, "run_times": {"this_property": ["HSE06 single point (8 atoms, 32 k-points): 13 s on 16 vCPUs (Intel Xeon).", "HSE06 DFPT permittivity and Born charges with their ground state (8 atoms, 32 k-points): 3.2 min on 16 vCPUs (Intel Xeon).", "r²SCAN DFPT permittivity and Born charges with their ground state (8 atoms, 32 k-points): 58 s on 4 vCPUs (Intel Xeon).", "r²SCAN DFPT permittivity and Born charges with their ground state (8 atoms, 100 k-points, further k-points of its own for the field's response): 15 s on 16 vCPUs (AMD EPYC).", "Together these used 63 vCPU-minutes."]}}